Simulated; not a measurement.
{"formula": "C10H6Cu3N16O4", "space_group": "P2_1/c", "property": "magnetic ground state among collinear orders", "method": {"name": "r²SCAN+rVV10", "program": "dft", "known_error": "On insulators without a U in our tests, it told rightly whether a magnet has a net moment or is an antiferromagnet in 124 of 135, missed measured ordered moments by 0.4 μB on average, and gave an order to 9 of 22 that really have none. Its competing phases and elements may have used any of our builds. Put on one zero, their energies agreed within 0.13 meV per atom in nine of ten, but about one magnetic run in fifty ended in another state."}, "notes": ["The moments are spins alone, and a site's is that within a sphere whose radius is about 0.4 of its atom's shortest bond.", "A label such as Cu1 counts that element's sites, in the structure's order.", "r²SCAN makes azides too stable beside N₂. So an azide can seem stable though the real one would release energy by giving off N₂.", "Without a U, the gap in r²SCAN+rVV10 of a compound with moments on an open d shell can be several times too narrow."], "caution": "Some of these results are doubtful; see the notes after them.", "structure": {"cell": {"a": 7.354, "b": 14.802, "c": 9.167, "beta": 122.14}, "sites": [["Cu", "2a", 0, 0, 0], ["Cu", "4e", 0.1386, 0.0164, 0.705], ["C", "4e", 0.2348, 0.6698, 0.6655], ["C", "4e", 0.3855, 0.1772, 0.6911], ["C", "4e", 0.4217, 0.7198, 0.7583], ["C", "4e", 0.4318, 0.5474, 0.6765], ["C", "4e", 0.4404, 0.0467, 0.1178], ["O", "4e", 0.2724, 0.0911, 0.0346], ["O", "4e", 0.3747, 0.5705, 0.3481], ["N", "4e", 0.0499, 0.0451, 0.2348], ["N", "4e", 0.066, 0.1261, 0.254], ["N", "4e", 0.0787, 0.596, 0.968], ["N", "4e", 0.0856, 0.2028, 0.2724], ["N", "4e", 0.2421, 0.5833, 0.6263], ["N", "4e", 0.2606, 0.5958, 1.0011], ["N", "4e", 0.3824, 0.091, 0.7336], ["N", "4e", 0.4382, 0.5975, 0.0423], ["H", "4e", 0.0781, 0.6972, 0.6251], ["H", "4e", 0.2318, 0.2108, 0.6173], ["H", "4e", 0.4172, 0.7109, 0.2935]], "relaxed_in": "r²SCAN+rVV10", "starting_structure": "a measured one from the Crystallography Open Database"}, "values": {"magnetic_order": "antiferromagnetic", "kind_of_order_is_decided_in_this_method": true, "net_moment_μB_per_formula_unit": 0.0, "site_moments_μB": {"Cu1": [0.59, -0.59], "Cu2": [0.58, -0.58], "O2": [0.05, -0.05], "N1": [0.06, -0.06], "N3": [0.04, -0.04], "N4": [0.05, -0.05], "N5": [0.04, -0.04], "N7": [0.04, -0.04], "N8": [0.04, -0.04]}, "list_of_orders": [{"order": "the ground state's order (spins opposed in none of the Cu2–Cu2 pairs at 3.22 Å, none of the Cu1–Cu2 pairs at 3.36 Å, all of the Cu2–Cu2 pairs at 5.22 Å and all of the Cu1–Cu2 pairs at 7.33 Å)", "energy_meV_per_magnetic_atom": -6.0}, {"order": "spins opposed in none of the Cu2–Cu2 pairs at 3.22 Å, none of the Cu1–Cu2 pairs at 3.36 Å, all of the Cu2–Cu2 pairs at 5.22 Å and none of the Cu1–Cu2 pairs at 7.33 Å", "energy_meV_per_magnetic_atom": -6.0}, {"order": "spins opposed in all of the Cu2–Cu2 pairs at 3.22 Å, none of the Cu1–Cu2 pairs at 3.36 Å, all of the Cu2–Cu2 pairs at 5.22 Å and half of the Cu1–Cu2 pairs at 7.33 Å", "energy_meV_per_magnetic_atom": -5.6}, {"order": "parallel spins", "energy_meV_per_magnetic_atom": 0}]}, "ground_state": {"method": "r²SCAN+rVV10", "program": "dft", "energy_above_hull_meV_per_atom": 362}, "notes_on_the_results": {"notes": ["By their coarse meshes of k-points, the list's energies can be several meV off.", "Its volume ends 6% smaller than in the measured structure from which it began. The calculation leaves out thermal and zero-point expansion.", "Spins are parallel out to 3.37 Å, and opposed in all of the Cu2–Cu2 pairs at 5.21 Å and in all of the Cu1–Cu2 pairs at 5.41 Å. The spins form alternating (1 0 −2) layers, 1.2 to 2.1 Å apart.", "This is the lowest state found from 19 collinear starts. The list's distances and energies, per Cu, are from rougher runs with fewer k-points, on the structure relaxed from parallel spins. With the two compared states relaxed and with the full k-points, this state lies 6.5 meV per Cu below parallel spins. The list leaves out further states, from −1.3 up."]}}